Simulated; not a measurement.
{"formula": "Y5SiSe4", "space_group": "I4/m", "property": "relaxed structure and formation energy", "method": {"name": "r²SCAN", "program": "dft", "known_error": "On compounds other than oxides and halides in our tests, it missed measured formation enthalpies by 0.06 eV per atom and volumes by 1.6% on average. Its competing phases and elements may have used one too. Put on one zero, their energies agreed within 0.13 meV per atom in nine of ten, but about one magnetic run in fifty ended in another state."}, "notes": ["A learned potential took the relaxation's first steps, and DFT finished it. No distortion of lower symmetry was looked for, except any that an order of spins or orbitals brings, so the crystal may be unstable against one.", "The hull is built from a list of measured and predicted phases of these elements, in the same method. Most of those were relaxed by a learned potential and then loosely by DFT, which in a few left the potential's cell as it was.", "In our tests the cohesive energies of 22 transition metals missed by 0.4 eV per atom on average, and a compound carries its elements' errors in proportion.", "The states at the Fermi level are averaged over about 0.1 eV.", "A label such as Y1 counts that element's sites, in the structure's order.", "The formation energy is relative to hcp Y (ferromagnetic in r²SCAN, unlike the real metal; the moments lower that metal by about 40 meV per Y atom), diamond Si and trigonal Se.", "Our list of phases has no other structure of this formula, so none was compared."], "values": {"formation_energy_eV_per_atom": -1.879, "energy_above_hull_meV_per_atom": 0, "cohesive_energy_eV_per_atom": 5.42, "band_gap_eV": 0.0, "states_at_fermi_level_per_eV_per_atom": 0.39, "unenhanced_sommerfeld_coefficient_mJ_per_K2_per_mol_of_atoms": 0.92, "density_g_per_cm3": 5.4, "volume_Å3_per_atom": 24.25, "magnetic_order": "none", "dimensions_of_bonding": 3, "is_polar": false, "nearest_neighbours_Å": {"Y–Si": 2.78, "Y–Se": 2.89}, "neighbours": {"Y1": "2 Si at 2.89 Å and 4 Se at 2.92 Å", "Y2": "1 Si at 2.78 Å and 5 Se (3 at 2.89, 1 at 2.93 and 1 at 2.98 Å)", "Si": "6 Y (4 at 2.78 and 2 at 2.89 Å) [octahedron]", "Se": "6 Y at 2.89 to 2.98 Å"}, "shortest_distances_of_other_pairs_Å": {"Y–Y": 3.94}, "lowest_mixture_of_other_formulas": [{"formula": "Y6SiSe5", "space_group": "C2/m", "share_of_atoms": 0.75, "formation_energy_eV_per_atom": -1.91, "structure_is_from": "Alexandria"}, {"formula": "Y10Si3Se7", "space_group": "C2/m", "share_of_atoms": 0.25, "formation_energy_eV_per_atom": -1.788, "structure_is_by_analogy": true}], "energy_above_that_mixture_meV_per_atom": 0}, "structure": {"cell": {"a": 9.165, "c": 5.775}, "sites": [["Y", "2a", 0, 0, 0], ["Y", "8h", 0.2119, 0.4035, 0], ["Si", "2b", 0, 0, 0.5], ["Se", "8h", 0.097, 0.697, 0]], "relaxed_in": "r²SCAN", "before_relaxation": {"source": "a calculated one from the Alexandria database", "space_group": "I4/m", "cell": {"a": 9.199, "c": 5.778}, "sites": [["Y", "2a", 0, 0, 0], ["Y", "8h", 0.2121, 0.4035, 0], ["Si", "2b", 0, 0, 0.5], ["Se", "8h", 0.097, 0.6972, 0]]}}, "notes_on_the_results": {"notes": ["Through its 4 Se, Y1 shares edges with 4 Y, and corners with 12 Y (Y–Se–Y 87 to 176°). Through its 5 Se, Y2 shares edges with 8 Y, and corners with 9 Y (Y–Se–Y 85 to 179°). That count leaves out Si.", "The relaxed crystal is itself among the listed phases, one from Alexandria.", "No lower state came from starting with parallel spins."]}, "run_times": {"relaxation_and_ground_state": ["The learned potential PET-MAD, first guess at the structure, which DFT may not use (10 atoms): 10 s on 4 vCPUs (AMD EPYC).", "r²SCAN single point, 5 runs (10 atoms): from 11 s (160 k-points, light settings) to 22 s (160 k-points, spin-polarised, light settings) on 4 vCPUs (AMD EPYC), summing to 85 s.", "r²SCAN relaxation (10 atoms, 160 k-points, 5 steps): 11 s on 16 vCPUs (AMD EPYC).", "r²SCAN single point with band energies (10 atoms, 180 k-points, bands at 125 k-points): 12 s on 16 vCPUs (AMD EPYC).", "Together these used 12 vCPU-minutes."]}}